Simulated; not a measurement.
{"property": "energy of a planar fault in a random alloy", "host": "AlN", "host_structure": "wurtzite", "alloy": "none", "fault": "I2 stacking fault on (0 0 0 1)", "series": ["The I2 stacking fault on (0 0 0 1) in wurtzite Al(1−x)Sc(x)N", "The I2 stacking fault on (0 0 0 1) in wurtzite Al(1−x)In(x)N"], "definition": "The energy is the excess over the same cell before it slips, for each unit of area. This is a pure end of the alloys' series, in their cell and settings, which are less converged than those of a pure crystal's own record.", "method": "r²SCAN, with plane waves and PAW, in a leaning periodic cell of 144 atoms with no vacuum, and one fault in its 15 Å. Its volume and c/a and atoms were relaxed. After each slip the atoms and the cell's height relaxed again. The plane waves faded out smoothly about a cutoff of 510 eV, with Gaussian smearing of 0.02 eV, and energies are taken to zero width. It was relaxed on 2×2×1 k-points, and its energy is on 3×3×2. The DFT code's search for lower electronic states ran on each final structure, and included magnetic ones. HSE06 and PBEsol repeated it as single points on r²SCAN's structures, at 480 and 480 eV. The structures were scaled by 1.002 for PBEsol, which brings the pure host to that functional's own volume. HSE06 took the coarser mesh, and its energies add r²SCAN's change from that to the finer one. There is no spin–orbit coupling, and no vibration or temperature.", "known_errors": "The changes from the pure host missed their check against six measured alloys, of Cu, Ag, Ni and Ge. All fell, as measured, but five fell too far, and the median error was 91% (19 mJ/m²). In Cu that can take the energy below zero, where the measured ones stay positive. The one semiconductor was GeSi, whose measured change is within its own error. Real alloys needn't be random. Denser k-meshes moved three metallic alloys' energies by about 2 mJ/m² or less, which is up to a third of a small one. Six pure metals in this short cell were within 3 mJ/m² of their own records, which is 16% for Ag. Dilute cells from different seeds can be alike, and then understate the error.", "fault_energy_mJ_per_m2": {"r2SCAN": 206, "HSE06": 226, "PBEsol": 190}, "agreement": "The methods agree on the sign. They span 36, or 17% of their mean size.", "at_the_fault_r2SCAN": {"on_the_coarser_mesh_mJ_per_m2": 211, "expansion_along_the_normal_ang": 0.067, "bonds_across_a_plane": {"Al–N": {"count": 36.0, "mean_ang": 1.895}}}, "before_the_slip_r2SCAN": {"a_ang": 3.107, "c_ang": 4.979, "a_over_the_host's": 1.0, "bonds_in_the_cell": {"Al–N": {"count": 288.0, "mean_ang": 1.891}}, "mean_bader_charges_e": {"Al": 2.5, "N": -2.5}, "cell_ang": [[9.321, -5.382, 0.0], [0.0, 10.763, 0.0], [0.0, 0.0, 14.937]], "atoms_ang": ["Al 1.554 0.897 0.295", "Al 3.107 3.588 0.295", "Al 4.661 0.897 0.295", "Al 6.214 3.588 0.295", "Al 7.768 0.897 0.295", "Al 0.000 8.969 0.295", "Al 1.554 6.279 0.295", "Al 3.107 -1.794 0.295", "Al 4.661 6.279 0.295", "Al 6.214 -1.794 0.295", "Al 7.768 -4.485 0.295", "Al 0.000 3.588 0.295", "N 1.554 0.897 2.195", "N 3.107 3.588 2.195", "N 4.661 0.897 2.195", "N 6.214 3.588 2.195", "N 7.768 0.897 2.195", "N 0.000 8.969 2.195", "N 1.554 6.279 2.195", "N 3.107 -1.794 2.195", "N 4.661 6.279 2.195", "N 6.214 -1.794 2.195", "N 7.768 -4.485 2.195", "N 0.000 3.588 2.195", "Al 3.107 1.794 2.784", "Al 4.661 4.485 2.784", "Al 6.214 1.794 2.784", "Al 7.768 4.485 2.784", "Al 0.000 7.176 2.784", "Al 1.554 -0.897 2.784", "Al 3.107 7.176 2.784", "Al 4.661 -0.897 2.784", "Al 6.214 -3.588 2.784", "Al 7.768 -0.897 2.784", "Al 0.000 1.794 2.784", "Al 1.554 4.485 2.784", "N 3.107 1.794 4.684", "N 4.661 4.485 4.684", "N 6.214 1.794 4.684", "N 7.768 4.485 4.684", "N 0.000 7.176 4.684", "N 1.554 -0.897 4.684", "N 3.107 7.176 4.684", "N 4.661 -0.897 4.684", "N 6.214 -3.588 4.684", "N 7.768 -0.897 4.684", "N 0.000 1.794 4.684", "N 1.554 4.485 4.684", "Al 1.554 0.897 5.274", "Al 3.107 3.588 5.274", "Al 4.661 0.897 5.274", "Al 6.214 3.588 5.274", "Al 7.768 0.897 5.274", "Al 0.000 8.969 5.274", "Al 1.554 6.279 5.274", "Al 3.107 -1.794 5.274", "Al 4.661 6.279 5.274", "Al 6.214 -1.794 5.274", "Al 7.768 -4.485 5.274", "Al 0.000 3.588 5.274", "N 1.554 0.897 7.174", "N 3.107 3.588 7.174", "N 4.661 0.897 7.174", "N 6.214 3.588 7.174", "N 7.768 0.897 7.174", "N 0.000 8.969 7.174", "N 1.554 6.279 7.174", "N 3.107 -1.794 7.174", "N 4.661 6.279 7.174", "N 6.214 -1.794 7.174", "N 7.768 -4.485 7.174", "N 0.000 3.588 7.174", "Al 3.107 1.794 7.763", "Al 4.661 4.485 7.763", "Al 6.214 1.794 7.763", "Al 7.768 4.485 7.763", "Al 0.000 7.176 7.763", "Al 1.554 -0.897 7.763", "Al 3.107 7.176 7.763", "Al 4.661 -0.897 7.763", "Al 6.214 -3.588 7.763", "Al 7.768 -0.897 7.763", "Al 0.000 1.794 7.763", "Al 1.554 4.485 7.763", "N 3.107 1.794 9.663", "N 4.661 4.485 9.663", "N 6.214 1.794 9.663", "N 7.768 4.485 9.663", "N 0.000 7.176 9.663", "N 1.554 -0.897 9.663", "N 3.107 7.176 9.663", "N 4.661 -0.897 9.663", "N 6.214 -3.588 9.663", "N 7.768 -0.897 9.663", "N 0.000 1.794 9.663", "N 1.554 4.485 9.663", "Al 1.554 0.897 10.253", "Al 3.107 3.588 10.253", "Al 4.661 0.897 10.253", "Al 6.214 3.588 10.253", "Al 7.768 0.897 10.253", "Al 0.000 8.969 10.253", "Al 1.554 6.279 10.253", "Al 3.107 -1.794 10.253", "Al 4.661 6.279 10.253", "Al 6.214 -1.794 10.253", "Al 7.768 -4.485 10.253", "Al 0.000 3.588 10.253", "N 1.554 0.897 12.153", "N 3.107 3.588 12.153", "N 4.661 0.897 12.153", "N 6.214 3.588 12.153", "N 7.768 0.897 12.153", "N 0.000 8.969 12.153", "N 1.554 6.279 12.153", "N 3.107 -1.794 12.153", "N 4.661 6.279 12.153", "N 6.214 -1.794 12.153", "N 7.768 -4.485 12.153", "N 0.000 3.588 12.153", "Al 3.107 1.794 12.742", "Al 4.661 4.485 12.742", "Al 6.214 1.794 12.742", "Al 7.768 4.485 12.742", "Al 0.000 7.176 12.742", "Al 1.554 -0.897 12.742", "Al 3.107 7.176 12.742", "Al 4.661 -0.897 12.742", "Al 6.214 -3.588 12.742", "Al 7.768 -0.897 12.742", "Al 0.000 1.794 12.742", "Al 1.554 4.485 12.742", "N 3.107 1.794 14.642", "N 4.661 4.485 14.642", "N 6.214 1.794 14.642", "N 7.768 4.485 14.642", "N 0.000 7.176 14.642", "N 1.554 -0.897 14.642", "N 3.107 7.176 14.642", "N 4.661 -0.897 14.642", "N 6.214 -3.588 14.642", "N 7.768 -0.897 14.642", "N 0.000 1.794 14.642", "N 1.554 4.485 14.642"]}, "run_times": ["r²SCAN relaxation of the perfect crystal, in the DFT code (4 atoms): 10 s on 8 vCPUs (AMD EPYC).", "r²SCAN relaxation and single point of the perfect alloy, in the DFT code (144 atoms): 86 s on 16 vCPUs (Intel Xeon).", "r²SCAN relaxation and single point of the alloy, slipped on one plane, in the DFT code (144 atoms): 288 s on 16 vCPUs (Intel Xeon).", "HSE06 single points on r²SCAN's structures, in the DFT code (144 atoms): 399 s on 32 vCPUs (AMD EPYC 9755).", "PBEsol search for the perfect crystal's volume, in the DFT code (4 atoms): 4 s on 8 vCPUs (AMD EPYC).", "PBEsol single points on r²SCAN's structures, in the DFT code, 2 runs (144 atoms): 32 to 44 s each on 16 vCPUs (AMD EPYC 9755)."]}